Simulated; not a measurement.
{"formula": "LiCrHfSe4", "space_group": "P2/m", "property": "orbital make-up of the electronic states", "method": {"name": "r²SCAN, with Löwdin's projections of the states", "program": "our DFT code", "known_error": "In our tests on 61 crystals, our DFT code and VASP agreed within 0.05 eV on a centre and 1 point on a share nine times in ten, but another choice of orbitals often changes a share by 10 to 60% of itself, and typically moves a centre by 0.1 eV, or by 0.3 for an early metal's d and 0.7 for a metal's p."}, "notes": ["Our DFT code projects the states on free atoms' orbitals, made orthogonal by Löwdin's method, and our own script averages over energy, so counts and shares are approximate.", "A shell's centre is the mean energy of the middle 80% of its filled states, over all its element's atoms, and its marks are the means around their 10% and 90% points. Its count includes its share of the bonds, so a formally empty shell has one too.", "Energies are from the valence-band top, and states are counted down to −17 eV. A shell may have gaps between its marks, so its centre is a mean and needn't be a level. Weight in a distant band can pull a mark far out, and the centre too.", "The shares of the highest filled and the lowest empty state are means over any states that are degenerate with them. Those within 0.3 eV can differ, since a flatter band nearby can outweigh that state.", "The rest of the states lies in shells that aren't named, such as most elements' outer s, or in no orbital, as between the atoms. Most metals' empty p shells aren't projected on, so their neighbours' counts and shares take in part of that weight.", "These states are calculated without spin–orbit coupling, which would split Hf 5d and Se 4p.", "The remaining notes are on the crystal's structure and ground state.", "With spin–orbit coupling a gap in r²SCAN is usually too narrow, so it needn't be nearer the real one than the gap without.", "r²SCAN can choose the wrong magnetic order, or give one to a crystal that really has none."], "caution": "The crystal's structure or ground state is in some doubt; see the notes after the results.", "values": {"filled_shells": {"Cr 3d": {"electrons_per_atom": 4.7, "centre_eV": -2.22, "lower_mark_eV": -4.5, "upper_mark_eV": -1.0}, "Hf 5d": {"electrons_per_atom": 2.6, "centre_eV": null, "lower_mark_eV": null, "upper_mark_eV": -1.7}, "Se 4p": {"electrons_per_atom": 4.7, "centre_eV": -2.73, "lower_mark_eV": -4.5, "upper_mark_eV": -1.0}}, "shares_within_0.3_eV_of_the_valence_band_top_percent": {"Se 4p": 91, "Cr 3d": 4, "Hf 5d": 3, "the rest": 2}, "shares_within_0.3_eV_of_the_conduction_band_bottom_percent": {"Hf 5d": 37, "Cr 3d": 34, "Se 4p": 21, "the rest": 7}, "shares_of_the_highest_filled_state_percent": {"Se 4p": 98, "the rest": 2}, "shares_of_the_lowest_empty_state_percent": {"Hf 5d": 72, "Se 4p": 11, "Cr 3d": 9, "the rest": 7}}, "structure": {"cell": {"a": 6.419, "b": 3.734, "c": 6.477, "beta": 89.95}, "sites": [["Li", "1a", 0, 0, 0], ["Cr", "1c", 0, 0, 0.5], ["Hf", "1h", 0.5, 0.5, 0.5], ["Se", "2m", 0.3262, 0, 0.2649], ["Se", "2n", 0.1551, 0.5, 0.7277]], "relaxed_in": "r²SCAN", "starting_structure": "a calculated one, made by putting other elements into a structure from the Materials Project or the Crystallography Open Database and relaxing it with the learned potential PET-OMat"}, "ground_state": {"method": "r²SCAN", "program": "our DFT code", "energy_above_hull_meV_per_atom": 5, "magnetic_order": "antiferromagnetic"}, "notes_on_the_results": {"notes": ["Part of Hf 5d lies far down, among the s bands, which pull its lower mark down to −11.1 eV, and can pull its centre too, which comes out at −3.75 eV, so neither is given as a value.", "The remaining notes are on the crystal's structure and ground state.", "Without a U, the gap in r²SCAN of a compound with moments on an open d shell can be several times too narrow."]}, "run_times": {"this_property": ["Our DFT code, r²SCAN single point with density of states (14 atoms, 63 k-points, 540-point k-mesh for the density of states, spin-polarised): 78 s on 16 vCPUs (Intel Xeon)."]}}